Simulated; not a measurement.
{"formula": "MnInAlTe4", "space_group": "I-4", "property": "lattice thermal conductivity", "of": {"temperature_K": 300}, "method": {"name": "the phonons' Boltzmann equation with three-phonon, four-phonon and isotope scattering but none by spins, and wave-like tunnelling between branches, on forces from r²SCAN+rVV10", "program": "The DFT code, phono3py 4.13 and FourPhonon 1.3, with our own scripts for the force constants", "known_error": "In our test of r²SCAN near 300 K on 44 crystals that are bonded in three dimensions, it lay typically 13% above single crystals' measured values and 50% above polycrystals', and one in ten was off by a factor of 2. None of those was a metal or a magnet, or held hydrogen."}, "notes": ["In and Al are ordered here on sites with like surroundings, over which a real sample may mix them at random. The conductivity is the ordered model's. Scattering by disorder is left out, so the disordered alloy's may be several times lower, above all where it mixes unlike masses.", "The conductivity is a mean over directions, for the perfect lattice as it is at 0 K, whether or not that survives to this temperature.", "The force constants were fitted to the forces in 100 randomly displaced supercells, with Born charges found by perturbation theory with PBEsol+U, on the crystal as relaxed in that, with a U of 3.9 eV on Mn.", "The strongest bonds set the cubic forces' share, which says little of a loosely held atom.", "The carriers' medians are weighted by the heat that each mode carries, and that of the free path needn't be the product of the other two. These medians follow whichever modes still carry the heat, so more scattering can raise them.", "Branches are counted from the lowest at each wavevector.", "The phonons' mesh has 1,694 wavevectors, and a listed mode's share of the heat is that of all its equivalent wavevectors together. The modes nearest Γ also stand for the longer waves that the mesh misses, so their shares, and those of the lowest frequencies, depend on the mesh.", "Tunnelling between branches is in the conductivity, and is left out of the shares of the heat and of the medians.", "The grains' walls are taken to scatter every phonon. The values by axis within one grain include tunnelling.", "The heat capacity and the diffusivity too are the vibrations' alone.", "Wavevectors q are in the reciprocal axes of the conventional cell.", "The values leave out spin–orbit coupling.", "The remaining notes are on the crystal's structure and ground state.", "Without a U, the gap in r²SCAN+rVV10 of a compound with moments on an open d shell can be several times too narrow.", "With spin–orbit coupling a gap in r²SCAN+rVV10 is usually too narrow, so it needn't be nearer the real one than the gap without.", "r²SCAN+rVV10 can choose the wrong magnetic order, or give one to a crystal that really has none."], "caution": "Some of these results are doubtful; see the notes after them.", "structure": {"cell": {"a": 6.228, "c": 11.97}, "sites": [["Mn", "2a", 0, 0, 0], ["In", "2b", 0, 0, 0.5], ["Al", "2c", 0, 0.5, 0.25], ["Te", "8g", 0.2363, 0.2533, 0.8603]], "relaxed_in": "r²SCAN+rVV10", "starting_structure": "a calculated one, made by putting other elements into a structure from the Materials Project or the Crystallography Open Database and relaxing it with the learned potential PET-OMat"}, "values": {"conductivity_W_per_m_K": 3.5, "conductivity_by_axis_W_per_m_K": {"a": 3.1, "b": 3.1, "c": 4.4}, "isotopically_pure_conductivity_W_per_m_K": 3.6, "conductivity_in_100_nm_grains_W_per_m_K": 1.9, "conductivity_by_axis_within_one_100_nm_grain_W_per_m_K": {"a": 1.7, "b": 1.7, "c": 2.4}, "frequency_below_which_heat_is_carried_in_100_nm_grains_cm-1": {"50%": 33, "90%": 63}, "percent_of_heat_by_the_lowest_three_branches_in_100_nm_grains": 78, "lattice_thermal_diffusivity_mm2_per_s": 3.0, "isochoric_heat_capacity_MJ_per_m3_K": 1.19, "heat_carriers": {"median_free_path_nm": 82, "median_speed_km_per_s": 1.6, "median_lifetime_ps": 47, "percent_of_heat_capacity_that_carries_half_the_heat": 1.2}, "frequency_below_which_heat_is_carried_cm-1": {"50%": 28, "90%": 55}, "percent_of_heat_by_frequency_cm-1": {"0 to 10": 7, "10 to 20": 22, "20 to 30": 27, "30 to 40": 25, "40 to 50": 7, "50 to 60": 4, "60 to 70": 4, "over 70": 3}, "percent_of_heat_by_branch": {"1": 35, "2": 30, "3": 22, "4": 2, "5": 1, "6": 2, "7 to 21": 7}, "modes_that_carry_the_most_heat": [{"branch": 3, "at": "q = (1/11, 0, 1/7)", "equivalent_wavevectors": 8, "frequency_cm-1": 21, "speed_km_per_s": 3.1, "lifetime_ps": 72, "percent_of_heat": 2.8}, {"branch": 3, "at": "q = (1/11, 0, 0)", "equivalent_wavevectors": 4, "frequency_cm-1": 14, "speed_km_per_s": 2.8, "lifetime_ps": 120, "percent_of_heat": 2.3}, {"branch": 1, "at": "q = (1/11, 0, 1/7)", "equivalent_wavevectors": 8, "frequency_cm-1": 8, "speed_km_per_s": 1.4, "lifetime_ps": 300, "percent_of_heat": 2.2}, {"branch": 1, "at": "q = (1/11, 0, 0)", "equivalent_wavevectors": 4, "frequency_cm-1": 9, "speed_km_per_s": 1.8, "lifetime_ps": 280, "percent_of_heat": 2.1}, {"branch": 2, "at": "q = (1/11, 0, 1/7)", "equivalent_wavevectors": 8, "frequency_cm-1": 13, "speed_km_per_s": 2.0, "lifetime_ps": 130, "percent_of_heat": 2.1}, {"branch": 2, "at": "q = (1/11, 0, 0)", "equivalent_wavevectors": 4, "frequency_cm-1": 10, "speed_km_per_s": 2.0, "lifetime_ps": 190, "percent_of_heat": 1.9}, {"branch": 1, "at": "q = (1/11, 1/11, 1/7)", "equivalent_wavevectors": 8, "frequency_cm-1": 12, "speed_km_per_s": 1.8, "lifetime_ps": 160, "percent_of_heat": 1.8}, {"branch": 3, "at": "q = (1/11, 1/11, 1/7)", "equivalent_wavevectors": 8, "frequency_cm-1": 27, "speed_km_per_s": 3.1, "lifetime_ps": 50, "percent_of_heat": 1.7}], "heat_capacity_weighted_anharmonic_linewidth_percent_of_frequency": 1.2, "cubic_forces_at_classical_thermal_displacements_percent_of_harmonic": 20, "four_phonon_percent_of_heat_carrying_phonons_scattering": 12, "tunnelling_percent_of_conductivity": 1}, "ground_state": {"method": "r²SCAN+rVV10", "program": "dft", "energy_above_hull_meV_per_atom": 0, "magnetic_order": "antiferromagnetic"}, "notes_on_the_results": {"notes": ["The forces are those of the antiferromagnetic state that was calculated, at 0 K. Its spins then have less symmetry than the crystal, so the fit averages the force constants over their domains, and misses the harmonic forces by 0.8%. Heat that the spins carry is left out, and so is their scattering of phonons. That scattering would lower the lattice's part, above all where the spins are disordered. In our test at 300 K, MnF₂, MnO and MnTe, and NiO and Fe₂O₃ with a U, came out at 0.7 to 1.4 times their measured conductivities, but Cr₂O₃ at 3.4 times.", "The conductivity would be 15% higher without four-phonon scattering, and 1% lower in the relaxation-time approximation.", "Our own correction for the longest sound waves, which phono3py's mesh samples poorly, gives 9% of the conductivity.", "By the fitted force constants, the lowest optical mode at Γ is 53 cm⁻¹, moving the atoms mostly perpendicular to c, with 76% of its kinetic energy on Te and 15% on In; and the lowest mode of the waves that double the cell, at q = (1/2, 1/2, 0), is 31 cm⁻¹, with 69% of its kinetic energy on Te and 18% on In. Under 40 cm⁻¹ the fit can be off by tens of cm⁻¹, and can hide a weak instability. A mode can be low because its atoms are heavy, so these shares needn't show which atom is held most loosely.", "A separate calculation of its harmonic spectrum, by frozen waves, found no imaginary mode at its own wavevectors."]}, "run_times": {"this_property": ["Drawing of randomly displaced supercells: 1 s on 4 vCPUs (Intel Xeon).", "r²SCAN+rVV10 single point, 104 runs (spin-polarised): from 16 s (42 atoms, 6 k-points) to 70 s (70 atoms, 6 k-points) on 16 vCPUs (AMD EPYC), summing to 70 min.", "PBEsol+U single point (14 atoms, 24 k-points, spin-polarised): 19 s on 4 vCPUs (AMD EPYC).", "PBEsol+U single point (14 atoms, 90 k-points, spin-polarised): 21 s on 16 vCPUs (AMD EPYC).", "PBEsol+U relaxation (14 atoms, 24 k-points, spin-polarised, 5 steps): 13 s on 16 vCPUs (AMD EPYC).", "PBEsol+U single point with band energies, 2 runs (14 atoms, 90 k-points, spin-polarised): 31 s (bands at 14 k-points) and 65 s (bands at 113 k-points) on 16 vCPUs (AMD EPYC).", "PBEsol+U DFPT permittivity and Born charges with their ground state (14 atoms, 60 k-points, further k-points of its own for the field's response, spin-polarised): 5.9 min on 16 vCPUs (AMD EPYC).", "phono3py and FourPhonon, phonon Boltzmann transport with three-phonon scattering and randomly sampled four-phonon processes, after a fit of force constants to given forces (7 atoms, 1,694 three-phonon q-points): 6.2 min on 16 vCPUs (AMD EPYC).", "Together these used 22 vCPU-hours."]}}